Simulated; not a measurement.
{"formula": "TlAgHgS2", "space_group": "C2/m", "property": "Bader charges", "method": {"name": "r²SCAN+rVV10, with Bader's analysis of the density", "program": "our DFT code", "known_error": "In our tests on over 100 crystals, our DFT code's and VASP's mean charges of an element differed by 0.01 e in the median, and by about 0.3 e at most, in perchlorates, where our DFT code's match a calculation with all the electrons."}, "notes": ["Sites are numbered by element in the order of the structure's list, and are given only where an element's atoms differ by 0.05 e or more.", "A Bader charge is not an oxidation state: in a salt it's usually smaller, and in an alloy it also counts how the atoms share the space.", "Our own script averages the atoms' charges, and gives any maximum of the density on a bond between two like atoms of a non-metal or metalloid to those atoms.", "The values leave out spin–orbit coupling.", "The remaining notes are on the crystal's structure and ground state.", "r²SCAN+rVV10 puts Cu's and Ag's filled d levels too high, so such a compound's gap is typically 0.6 to 1.1 eV too narrow, and can close."], "values": {"mean_charges_e": {"Tl": 0.58, "Ag": 0.35, "Hg": 0.5, "S": -0.72}, "charges_of_unlike_sites_e": {"S1": -0.68, "S2": -0.76}, "mean_basin_volumes_Å3": {"Tl": 28.1, "Ag": 20.9, "Hg": 24.6, "S": 24.6}}, "structure": {"cell": {"a": 15.798, "b": 4.132, "c": 7.636, "beta": 99.59}, "sites": [["Tl", "4i", 0.2394, 0, 0.1903], ["Ag", "4i", 0.1249, 0, 0.556], ["Hg", "4i", 0.5002, 0, 0.2178], ["S", "4i", 0.0894, 0, 0.8587], ["S", "4i", 0.352, 0, 0.6222]], "relaxed_in": "r²SCAN+rVV10", "starting_structure": "a calculated one from the Alexandria database"}, "ground_state": {"method": "r²SCAN+rVV10", "program": "our DFT code", "energy_above_hull_meV_per_atom": 45, "magnetic_order": "none"}, "run_times": {"this_property": ["Our DFT code, r²SCAN+rVV10 single point with Bader charges (10 atoms, 160 k-points): 9 s on 16 vCPUs (Intel Xeon)."]}}